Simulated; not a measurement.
{"formula": "RhIn2Sn", "space_group": "Cmcm", "property": "Mössbauer parameters", "of": {"nucleus": "119Sn"}, "method": {"name": "r²SCAN", "program": "dft", "known_error": "In our tests its isomer shifts missed 27 measured ones by 0.12 mm/s on average, and its splittings were typically a quarter off, and too large for tin(II)."}, "notes": ["The parameters are for atoms at rest. Velocities are for the γ ray of 23.87 keV. The splitting has the sign of eQVzz, for the excited level's tabulated quadrupole moment Q of −132 mb (Stone, IAEA, INDC(NDS)-0833, 2021).", "The isomer shift is against CaSnO₃ or SnO₂, from the density at the nucleus by a straight line that is fitted to the measured shifts of 27 sites. How well it ranks similar crystals hasn't been tested.", "Spin–orbit coupling is left out, which can move the gradients at and beside In and Sn. In our tests it moved some heavy elements' by next to nothing, and Bi's in Bi₂Se₃ by over half.", "The remaining notes are on the crystal's structure and ground state.", "r²SCAN puts grey tin, the reference for Sn, about 0.1 eV per atom too far below white tin, the metal (against the real difference in Mehl et al., arXiv:2010.07168). So a metal's formation energy can be about 0.1 eV too high for each Sn atom, as our fit to measured intermetallics also finds, with a wide scatter. That changes its energy above the hull only where elemental Sn is a competing phase."], "values": {"sites": {"Sn": {"isomer_shift_mm_per_s": 2.38, "quadrupole_splitting_mm_per_s": -2.08, "Vzz_1e21_V_per_m2": 23.6, "asymmetry": 0.62, "Vzz_axis": "along c"}}}, "structure": {"cell": {"a": 3.959, "b": 9.483, "c": 8.964}, "sites": [["Rh", "4c", 0, 0.2215, 0.25], ["In", "8f", 0, 0.3579, 0.5483], ["Sn", "4c", 0, 0.9293, 0.25]], "relaxed_in": "r²SCAN", "starting_structure": "a calculated one from the Alexandria database"}, "ground_state": {"method": "r²SCAN", "program": "dft", "energy_above_hull_meV_per_atom": 118, "magnetic_order": "none"}, "notes_on_the_results": {"notes": ["By Löwdin's projections, Sn's valence shell holds 1.46 s and 2.24 p electrons, of which the p orbital along the axis of Vzz holds 0.58 electrons, and the two across it 0.83 each on average. These counts move charge from anions to cations, so they compare only between sites with like neighbours, and to about 0.03 electron. In our tests such counts followed large changes of a gradient, but not always those of about 10%. In a few test crystals an s electron was worth about +3.6 mm/s of shift, and a p electron −0.4."]}, "run_times": {"this_property": ["r²SCAN single point with electric field gradients, 2 runs (8 atoms): 15 s (1,176 k-points) and 29 s (2,520 k-points) on 16 vCPUs (Intel Xeon).", "r²SCAN single point (8 atoms, 640 k-points): 68 s on 4 vCPUs (Intel Xeon).", "Together these used 16 vCPU-minutes."]}}